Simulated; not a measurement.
{"formula": "PtP2O6F2", "space_group": "P-3", "property": "surface energy and band edges", "of": {"face": "(0 0 0 1)", "termination": "F, with P at 1.54 Å beneath it as cut"}, "method": {"name": "r²SCAN+rVV10 on a slab, with HSE06 for the band edges that are marked so", "program": "dft", "known_error": "In our tests on ten faces, ionisation energies were on average 0.4 eV off in HSE06 and 0.8 in r²SCAN, and up to 1.1 and 1.7 too low (MgO), and seven faces' affinities 0.3 and 0.4 eV off on average, and up to 0.9 and 1.2; the surface energy is untested."}, "notes": ["Layers, chains or molecules can stay where the learned potential left them, with forces under the limit, so the outer atoms' moves are unsure.", "The cut breaks no bond between nearest neighbours.", "The slab is bare and stoichiometric. A learned potential (PET-OMat) chose its cut and starting positions, from which r²SCAN+rVV10 relaxed it, with its middle held. A reconstruction may have been missed.", "The values leave out spin–orbit coupling.", "The remaining notes are on the crystal's structure and ground state.", "In our tests on compounds of Rh, Ir, Pd, Pt or Au with oxygen or a halogen, the gap in r²SCAN+rVV10 was typically 30 to 50% narrower than HSE06's, which may itself be too wide."], "values": {"surface_energy_J_per_m2": 0.12, "cleavage_energy_meV_per_A2": 14.7, "ionisation_energy_eV": 7.98, "electron_affinity_eV": 5.02, "ionisation_energy_hse06_eV": 9.04, "electron_affinity_hse06_eV": 4.61, "gap_at_face_eV": 2.96, "tensile_surface_stress_averaged_over_directions_N_per_m": 0.1, "outer_atoms_move_out_from_slab_middle_A": {"F": 0.0}}, "structure": {"cell": {"a": 4.797, "c": 6.79}, "sites": [["Pt", "1a", 0, 0, 0], ["P", "2d", "1/3", "2/3", 0.2314], ["O", "6g", 0.0373, 0.3489, 0.1751], ["F", "2d", "1/3", "2/3", 0.4581]], "relaxed_in": "r²SCAN+rVV10", "starting_structure": "a calculated one from the Alexandria database", "slab": {"atoms": 33, "thickness_A": 20.4, "surface_cell": {"a": 4.8, "b": 4.8, "gamma": 120.0}}}, "ground_state": {"method": "r²SCAN+rVV10", "program": "dft", "energy_above_hull_meV_per_atom": 0, "magnetic_order": "none"}, "run_times": {"this_property": ["The learned potential PET-OMat, first guess at the structure, which DFT may not use (11 atoms): 10 s on 4 vCPUs (AMD EPYC).", "The learned potential PET-OMat, screening and relaxations of candidate slabs, 3 runs (at most 128 atoms): from 2.1 min (1 face) to 7.1 min (14 faces) on 16 vCPUs (AMD EPYC), summing to 13 min.", "r²SCAN+rVV10 relaxation in a fixed cell, 6 runs (cell with vacuum): from 6 s (22 atoms, 16 k-points, 5 steps) to 1.8 min (99 atoms, 8 k-points, 6 steps) on 16 vCPUs, summing to 6.8 min.", "r²SCAN+rVV10 single point, 5 runs: from 8 s (11 atoms, 100 k-points) to 16 s (11 atoms, 130 k-points) on 4 vCPUs, summing to 64 s.", "r²SCAN+rVV10 single point, 7 runs (cell with vacuum): from 9 s (33 atoms, 25 k-points) to 2.1 min (99 atoms, 10 k-points) on 16 vCPUs (Intel Xeon), summing to 5.4 min.", "r²SCAN+rVV10 single point with band energies, 3 runs (cell with vacuum): from 17 s (33 atoms, 25 k-points, bands at 14 k-points) to 2.0 min (99 atoms, 10 k-points, bands at 22 k-points) on 16 vCPUs (Intel Xeon), summing to 3.9 min.", "r²SCAN+rVV10 single point with band energies, 2 runs (11 atoms, bands at 1 k-point): 8 s (48 k-points) and 9 s (81 k-points) on 4 vCPUs (Intel Xeon).", "HSE06 single point with band energies (11 atoms, 81 k-points, bands at 5 k-points): 23 s on 16 vCPUs (AMD EPYC).", "HSE06 single point, 3 runs (cell with vacuum): from 19 s (22 atoms, 9 k-points) to 1.8 min (66 atoms, 3 k-points) on 16 vCPUs (Intel Xeon), summing to 3.9 min.", "Together these used 8.9 vCPU-hours.", "These runs were for 3 cuts of its faces together."]}}